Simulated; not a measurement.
{"series": "Loss of SiH3 from M(SiH3)4 as a radical, in the gas", "what_changes": "the central atom, M", "about": "These values are gathered from the members' own records, and the series may have further members that aren't given here. A pair of members is compared in the methods that have both. The methods disagree on it if two put it in opposite orders, each by more than any stated margin, and it's otherwise too close to tell if one is within that margin. Signs are counted likewise. A percentage is null where the mean size is within the margin. Agreement between methods doesn't show that they're right.", "quantities": [{"quantity": "the reaction's enthalpy at 298 K, in kJ/mol", "methods_and_checks": [{"for": ["Ti(SiH3)4", "Zr(SiH3)4", "Hf(SiH3)4"], "about": "Single points, in Gaussian bases, on PBE0-D3(BJ) structures, with shared vibrational and spin–orbit terms. CCSD(T) is in a triple-zeta basis, with MP2's correction to quadruple zeta. A member may never have been made. The check that follows covers only the members that are marked as within it. On 30 measured transition metals' bond enthalpies (nearly all to F, Cl or methyl, and none of them to Zr or Hf), ωB97M-V is off by a mean of 18 kJ/mol (4.8%), and passes the marks that were set beforehand."}, {"for": ["Si(SiH3)4", "Ge(SiH3)4", "Sn(SiH3)4"], "about": "Single points, in Gaussian bases, on PBE0-D3(BJ) structures, with shared vibrational and spin–orbit terms. CCSD(T) is in a triple-zeta basis, with MP2's correction to quadruple zeta. A member may never have been made. The check that follows covers only the members that are marked as within it. On 36 measured main-group bond enthalpies (nearly all to H, halogens or alkyls, and none of them to Ga or In), ωB97M-V is off by a mean of 10 kJ/mol (3.1%), and passes the marks that were set beforehand."}], "members": [{"member": "Ti(SiH3)4", "note": "In PBE0-D3(BJ), Ti(SiH3)4 has a rearranged form, with 1 Si–Si bond formed, that is about 28 kJ/mol lower. The values are for the intact form.", "ωB97M-V": 151.2, "PBE0-D3(BJ)": 158.6, "r²SCAN-D4": 171.3, "ωB97M(2)": 173.4, "CCSD(T)": 175.2}, {"member": "Zr(SiH3)4", "ωB97M-V": 221.5, "PBE0-D3(BJ)": 220.9, "r²SCAN-D4": 214.4, "ωB97M(2)": 224.5, "CCSD(T)": 228.7}, {"member": "Hf(SiH3)4", "ωB97M-V": 248.0, "PBE0-D3(BJ)": 243.9, "r²SCAN-D4": 236.5, "ωB97M(2)": 250.8, "CCSD(T)": 251.7}, {"member": "Si(SiH3)4", "note": "It's within the check.", "ωB97M-V": 309.2, "PBE0-D3(BJ)": 298.6, "r²SCAN-D4": 283.1, "ωB97M(2)": 309.0, "CCSD(T)": 303.7}, {"member": "Ge(SiH3)4", "note": "It's within the check.", "ωB97M-V": 290.3, "PBE0-D3(BJ)": 285.0, "r²SCAN-D4": 271.3, "ωB97M(2)": 295.9, "CCSD(T)": 291.2}, {"member": "Sn(SiH3)4", "note": "It's within the check.", "ωB97M-V": 267.9, "PBE0-D3(BJ)": 261.4, "r²SCAN-D4": 246.6, "ωB97M(2)": 271.2, "CCSD(T)": 265.9}], "agreement": {"margin": 4.0, "all methods": {"on_each_member's_sign": {"agree": 6, "disagree": 0}, "on_each_pair's_order": {"agree": 15, "disagree": 0}}, "PBE0-D3(BJ) against ωB97M-V": {"on_each_member's_sign": {"agree": 6, "disagree": 0}, "on_each_pair's_order": {"agree": 15, "disagree": 0}, "mean_difference": -3.28, "mean_absolute_difference_as_percent_of_the_mean_size": 2.3, "mean_absolute_difference_in_changes_between_members_as_percent_of_their_mean_size": 10.7}, "r²SCAN-D4 against ωB97M-V": {"on_each_member's_sign": {"agree": 6, "disagree": 0}, "on_each_pair's_order": {"agree": 15, "disagree": 0}, "mean_difference": -10.8, "mean_absolute_difference_as_percent_of_the_mean_size": 7.1, "mean_absolute_difference_in_changes_between_members_as_percent_of_their_mean_size": 27.7}, "ωB97M(2) against ωB97M-V": {"on_each_member's_sign": {"agree": 6, "disagree": 0}, "on_each_pair's_order": {"agree": 15, "disagree": 0}, "mean_difference": 6.12, "mean_absolute_difference_as_percent_of_the_mean_size": 2.5, "mean_absolute_difference_in_changes_between_members_as_percent_of_their_mean_size": 11.9}, "CCSD(T) against ωB97M-V": {"on_each_member's_sign": {"agree": 6, "disagree": 0}, "on_each_pair's_order": {"agree": 15, "disagree": 0}, "mean_difference": 4.72, "mean_absolute_difference_as_percent_of_the_mean_size": 2.9, "mean_absolute_difference_in_changes_between_members_as_percent_of_their_mean_size": 17.5}}}, {"quantity": "the length of the bond that breaks, in Å", "methods_and_checks": ["Relaxed in PBE0-D3(BJ), in the DFT code. On 33 measured gas-phase bond lengths, PBE0-D3(BJ) is off by a mean of 0.009 Å (0.5%), and passes the marks that were set beforehand."], "members": [{"member": "Ti(SiH3)4", "PBE0-D3(BJ)": 2.6}, {"member": "Zr(SiH3)4", "PBE0-D3(BJ)": 2.742}, {"member": "Hf(SiH3)4", "PBE0-D3(BJ)": 2.728}, {"member": "Si(SiH3)4", "PBE0-D3(BJ)": 2.336}, {"member": "Ge(SiH3)4", "PBE0-D3(BJ)": 2.371}, {"member": "Sn(SiH3)4", "PBE0-D3(BJ)": 2.565}]}]}